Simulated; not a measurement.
{"formula": "Pb2MgWO6", "space_group": "Pnma", "property": "spin–orbit splittings at the band edges", "method": {"name": "r²SCAN with spin–orbit coupling", "program": "dft", "known_error": "In our tests on 11 semiconductors with no atom heavier than tellurium, r²SCAN's split-off energies were typically 5% under the measured ones (in Carrier and Wei, arXiv:cond-mat/0403409), while its gaps are usually too narrow, and its spin splittings have had only one test against measurement (Sakano et al., arXiv:1205.3005)."}, "notes": ["The bands, and so the gap, were made self-consistent with spin–orbit coupling, with no atom moved.", "The crystal has an inversion, which with time reversal keeps every level twofold, so no band's spins are split.", "The remaining notes are on the crystal's structure and ground state.", "The gap in r²SCAN is typically 20 to 30% too narrow, by our tests."], "values": {"r²SCAN_gap_without_the_coupling_eV": 2.75, "r²SCAN_gap_with_the_coupling_eV": 2.69, "valence_top_at": "Γ", "conduction_bottom_at": "Γ", "valence_spin_splitting_meV": 0, "valence_spin_splitting_coefficient_α_eV_Å": 0, "conduction_spin_splitting_meV": 0, "conduction_spin_splitting_coefficient_α_eV_Å": 0}, "structure": {"cell": {"a": 11.493, "b": 7.916, "c": 5.738}, "sites": [["Pb", "8d", 0.1473, 0.0067, 0.2093], ["Mg", "4c", 0.3789, 0.25, 0.2462], ["W", "4c", 0.1135, 0.25, 0.7434], ["O", "4c", 0.0026, 0.25, 0.9845], ["O", "4c", 0.01, 0.25, 0.5055], ["O", "4c", 0.2358, 0.25, 0.0275], ["O", "4c", 0.2501, 0.25, 0.5406], ["O", "8d", 0.1341, 0.0102, 0.7732]], "relaxed_in": "r²SCAN", "starting_structure": "a measured one from the Crystallography Open Database"}, "ground_state": {"method": "r²SCAN", "program": "dft", "energy_above_hull_meV_per_atom": 0, "magnetic_order": "none"}, "notes_on_the_results": {"notes": ["Without the coupling, neither edge is a threefold level that lies clear of the other bands, so no split-off energy is given."]}, "run_times": {"this_property": ["r²SCAN+SOC single point with band energies (40 atoms, 16 k-points, with a search for the band edges over many further k-points): 32 s on 16 vCPUs (AMD EPYC)."]}}